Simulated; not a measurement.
{"title": "A matched pair for the selective deposition of Mo: MoOF₄, with SiMe₂(NMe₂)₂ as the inhibitor, on Mo(110) and on SiO₂", "precursor": "MoOF₄ [tetrafluorooxomolybdenum]", "inhibitor": "SiMe₂(NMe₂)₂ [bis(dimethylamino)dimethylsilane]", "co-reactant": "H₂ [hydrogen]", "series": ["Selective deposition: each precursor, after SiMe₂(NMe₂)₂ [bis(dimethylamino)dimethylsilane], on two surfaces. The first is bare Mo(110), and the second is amorphous SiO₂ with 4.1 OH per nm²", "Selective deposition: MoOF₄ [tetrafluorooxomolybdenum], after each inhibitor, on two surfaces. The first is bare Mo(110), and the second is amorphous SiO₂ with 4.1 OH per nm²"], "method": "Plane-wave PAW DFT, on periodic slabs. Learned potentials quenched any glass and proposed the poses and paths, and r²SCAN+rVV10 refined the lowest, so it gives the structures, bond lengths and charges. The other functionals' energies are single points on those structures, with hybrids only where the slab has a gap. A lower pose or path may exist, and only a few sorts of first reaction were searched. On a layer those were up to three sorts at what is left of the surface, and one attack on the inhibitor.", "known_errors": "Such calculations failed our test of whether they predict a measured selectivity. A kinetic rule, which we fixed beforehand, turned their energies into a call of growth on one surface, on the other, or with no selectivity. It was right for 22 of 50 published cases (44%), where always saying “no selectivity” is right for 25. Of the 25 selective cases it got 6 and had 3 backwards, and it called 9 of the other 25 selective. Where all the functionals agreed it was right for 19 of 38. On 24 further cases it got 11, as does that same guess. This tests the slabs, the energies and that rule together, and says nothing of any one energy's accuracy. The simpler comparisons of rates that are given here weren't tested themselves, and neither they nor the methods' agreement should be read as a forecast of whether or where a film grows. Each surface is one small, ideal patch, which is taken to stay as it is. A rate is that of the most reactive site that was found, however scarce, so a face with few such sites can seem as reactive as one with many. Steps, grain boundaries, dirt, later reactions, the precursor's decomposition in the gas and the growth of nuclei are left out, so a ratio of first steps' rates isn't a film's selectivity. This method's transition states missed our check against measurements: r²SCAN+rVV10 put 18 of 19, mostly of small molecules on silicon and metals, lower against the gas than experiments do, and was off by 0.38 eV on average (76% of their mean size, or 3.7 decades in a rate at 250 °C), and rev-vdW-DF2 by 0.30 eV (59%). A second check judged r²SCAN+rVV10's mean errors by pass marks that we fixed beforehand. Its measurements are mostly of small molecules, and its desorptions mostly of weakly bound ones, near 200 K. The 55 free-energy barriers to desorption from metals were 22% off, mostly too high, which passes, but is no better than guessing one value for all (rev-vdW-DF2 was 30% off, mostly too low, and misses). Without Au and Ag r²SCAN+rVV10's error is 32%, which would miss. The 31 on bare oxides and graphite were 18% off, which passes (rev-vdW-DF2 was 29% off, and misses). The 20 prefactors of desorption were 1.5 decades off, mostly too high, which only just passes, but is no better than guessing one value for all. The 16 free-energy barriers to a first reaction on metals were 26% off, mostly too low, which misses (rev-vdW-DF2 was 26% off, mostly too low, and misses). The 14 free-energy barriers to a layer's decomposition on metals were 51% off, mostly too high, which misses, and is no better than guessing one value for all (rev-vdW-DF2 was 50% off, and misses). The worst was four times too high, in a perfect layer that left its fragments no free site, and 3 more layers gave no value. The 10 chances that a precursor reacts at a collision were 4.2 decades off, too high in 8, which misses, and is no better than guessing one value for all (rev-vdW-DF2 was 4.0 decades off, too high in 8, and misses). About half of those references are our estimates from the dose that saturates a face, whereas the calculation is for its best site. The 12 chances that H₂ or CH₄ reacts at a collision with a metal were 1.6 decades off, too high in 12, which passes (rev-vdW-DF2 was 1.0 decades off, too high in 10, and passes). The 43 full layers' densities were 27% off, which misses. On metals the outcome was right for 42 of 43 molecules that react on heating, and 18 of 27 that leave whole, which misses. Another 5 of its slowest cases hadn't ended. No rate was checked for a precursor of Mo, Ru or Hf, on a native oxide, or for any precursor on a layer. The SiO₂ slab isn't in its lowest form. The values here count from the slab as it was prepared, unless they say otherwise.", "definitions": "Energies are electronic ones, in eV, with no zero-point term. A binding energy, a top and a reaction energy count from the surface and the molecule apart, and are negative where they lie lower. A reaction's top is its highest saddle, or what stands in for one, and its products may lie higher still. Its barrier is that top above the whole molecule's bound state, as it's given. No barrier was searched between that state and the gas or a path's start, so the desorption barrier is taken as the binding's size. A reaction's values are those of the site where its path was followed, and its product may lie lower at another. A table of the fastest reaction's rates takes each method's own fastest at each temperature. But on a layer each reaction's way in from the gas was followed too, and gives the top where it's the harder step. A layer's loss counts from the intact layer, with any co-reactant apart. It's that of one of the better-held molecules, so a weaker one may go sooner, and the last ones later. A method that has no value for it is given r²SCAN+rVV10's in the fates. Those and the uptakes are a freshly dosed layer's, before any co-reactant. A star marks what is bound to the surface, and ·H a molecule or ligand that has taken up a hydrogen.", "rates": {"about": "Rates are by transition-state theory, from each named method's energies on r²SCAN+rVV10's structures, with a value for each temperature. The spread is the range of the methods' logarithms. rev-vdW-DF2 and optB88-vdW are close kin, so their agreement shows little. Gases are ideal, with their translation, rigid rotation, symmetry number and spin. Calculated vibrations are r²SCAN+rVV10's harmonic ones, of the whole molecule and of the surface's light atoms that it engages. A small imaginary one counts as real, and any under 50 cm⁻¹ is raised to that. Vibrations from the clean face are r²SCAN+rVV10's harmonic ones for the same sort of state without the inhibitor, so they leave out any entropy that crowding takes. Estimated vibrations come from a rule of ours, which turns a gas's rigid motions into soft vibrations and is fitted to calculated ones, so their prefactors are only typical ones. On 919 calculated states, most of them outside that fit, it misses the free energy's thermal part by 12% on average (about 13-fold in a rate at 280 °C), and by far more with bulky ligands, so it's shifted to match a like calculated state where there is one. Every site is taken to cover 0.2 nm², to match the calculated one, to ignore its neighbours and to trap each molecule that strikes it while it's empty. Desorption follows from that by detailed balance. “At once” marks a constant over kT/h, about 10¹³ s⁻¹, where this theory fails and no spread is given. A reaction's rate is how fast an unreacted site is converted for good, if that were its only reaction. A product can fall back until its by-product leaves, or until a further step uses it up, which is assumed to take a second. Only the time that a site spends unreacted is counted, so a rate can exceed that step's. A layer's group that leaves as a molecule counts as lost only once it's in the gas. An H atom that splits off an arriving molecule on a metal is assumed not to return. The rate includes the wait for a molecule, so it can't exceed the collisions, and methods that all reach that limit may still differ on the barrier. Tunnelling, other conformers and a weakly bound molecule's free gliding are left out, so the spread isn't the whole error. These are single steps on an ideal face, and not rates of growth.", "celsius": [250, 400, 550], "pressures_Pa": {"precursor": 10, "inhibitor": 100, "co-reactant": 100}}, "surfaces": {"Mo(110)": {"is": "bare Mo(110)", "work_function_eV": {"r²SCAN+rVV10": 4.74}}, "SiO₂": {"is": "amorphous SiO₂ with 4.1 OH per nm²", "note": "This is one patch of 1.5 nm² of one glass, whose sites differ from each other and from other patches'. It has strained small rings, and hollows about 5 Å deep.", "slab's_band_edges_from_the_vacuum_eV": {"r²SCAN+rVV10": {"highest_filled": -8.15, "lowest_empty": -1.93}, "HSE06-D3(BJ)": {"highest_filled": -9.09, "lowest_empty": -1.75}}}}, "precursor_on_the_clean_surfaces": {"Mo(110)": {"cell": "1.12 nm², 64 atoms before the gas, 3×3 k-points and 570 eV", "whole_molecule": "No adsorbed state in which it stays whole is given.", "fastest_reaction_by_r²SCAN+rVV10_at_400_C": {"equation": "MoOF₄ → MoOF₃* + F*", "doubts": ["Some of these results are doubtful; see the notes after them."], "sort": "scission of its Mo–F bond", "bader_charge_of_the_gas's_atoms_at_its_end_e": -2.09, "reaction_energy_eV": {"r²SCAN+rVV10": -4.78, "rev-vdW-DF2": -4.22, "optB88-vdW": -4.32, "spread": "0.56 eV (12%)"}, "vibrations": "calculated", "notes_on_the_results": {"doubts": ["No barrier was found on the path to its product, so its rate is an upper limit.", "Its reaction energy is that of a lower form of the product, to which no way was calculated."]}}, "other_reactions": [{"equation": "MoOF₄ → MoF₄* + O*", "doubts": ["Some of these results are doubtful; see the notes after them."], "r²SCAN+rVV10": {"reaction_energy_eV": -5.01}, "notes_on_the_results": {"doubts": ["Another proposed path, which might be lower, came to nothing in DFT.", "One of its bonds parts where no saddle was located, so its saddle is that of another stage."]}}], "notes_on_the_results": {"doubts": ["No bound state of the whole molecule was found, as the poses that DFT relaxed reacted."]}}, "SiO₂": {"cell": "1.45 nm², 101 atoms before the gas, 1×1 k-points and 570 eV", "whole_molecule": {"held_by": "1 bond between its Mo and the face's O and 1 hydrogen bond between its F and the face's H", "shortest_distances_Å": {"its Mo to the face's O": 2.35, "its F to the face's H": 1.87}, "its_most_stretched_bond": "Mo–F, by 3%", "bader_charge_of_the_bound_molecule_e": -0.07, "binding_energy_eV": {"r²SCAN+rVV10": -1.06, "rev-vdW-DF2": -0.86, "optB88-vdW": -0.98, "HSE06-D3(BJ)": -0.99, "ωB97M-V": -1.02, "spread": "0.20 eV (19%)"}, "vibrations": "calculated", "desorption": {"log10_prefactor_per_second_at_400_C": 17.1, "log10_rate_constant_per_second": {"r²SCAN+rVV10": [8.1, 10.2, 11.4], "rev-vdW-DF2": [10.1, 11.7, 12.7], "optB88-vdW": [8.9, 10.7, 11.9], "HSE06-D3(BJ)": [8.8, 10.7, 11.8], "ωB97M-V": [8.5, 10.4, 11.6], "spread": [2.0, 1.5, 1.3]}}}, "fastest_reaction_by_r²SCAN+rVV10_at_400_C": {"equation": "O–H* + MoOF₄ → O–MoOF₃* + HF", "sort": "exchange of its F with the face's O–H", "lengths_at_its_top_Å": {"O–H, parting": 1.03, "H–F, forming": 1.41, "Mo–O, forming": 2.06}, "reaction_energy_with_the_by_product_in_the_gas_eV": {"r²SCAN+rVV10": -0.51, "rev-vdW-DF2": -0.34, "optB88-vdW": -0.46, "HSE06-D3(BJ)": -0.55, "ωB97M-V": -0.55, "spread": "0.21 eV (41%)"}, "desorption_barrier_of_the_by_product_eV": {"r²SCAN+rVV10": 0.29, "rev-vdW-DF2": 0.25, "optB88-vdW": 0.25, "HSE06-D3(BJ)": 0.2, "ωB97M-V": 0.18, "spread": "0.11 eV (38%)"}, "vibrations": "calculated", "log10_prefactor_per_second_at_400_C": 12.5}, "other_reactions": [{"equation": "O–H* + MoOF₄ → O–MoF₄(OH)*", "r²SCAN+rVV10": {"reaction_energy_eV": -0.4}, "notes_on_the_results": {"doubts": ["At 400 °C its product mostly falls back."]}}, {"equation": "MoOF₄ → MoOF₃* + F*, opening one of the face's Si–O bonds", "r²SCAN+rVV10": {"reaction_energy_eV": -1.48}, "notes_on_the_results": {"doubts": ["At 400 °C its product mostly falls back."]}}]}}, "inhibitor_on_the_clean_surfaces": {"Mo(110)": {"cell": "1.12 nm², 64 atoms before the gas, 3×3 k-points and 510 eV", "doubts": ["Some of these results are doubtful; see the notes after them."], "whole_molecule": {"held_by": "2 bonds between its N and the face's Mo, 2 bonds between its Si and the face's Mo and 2 bonds between its C and the face's Mo", "shortest_distances_Å": {"its N to the face's Mo": 2.25, "its Si to the face's Mo": 2.76, "its C to the face's Mo": 2.63}, "its_most_stretched_bond": "Si–N, by 16%", "bader_charge_of_the_bound_molecule_e": -0.75, "binding_energy_eV": {"r²SCAN+rVV10": -1.84, "rev-vdW-DF2": -1.55, "optB88-vdW": -1.46, "spread": "0.38 eV (21%)"}, "vibrations": "calculated", "desorption": {"log10_prefactor_per_second_at_400_C": 21.1, "log10_rate_constant_per_second": {"r²SCAN+rVV10": [3.5, 7.4, 9.9], "rev-vdW-DF2": [6.2, 9.6, 11.7], "optB88-vdW": [7.1, 10.3, 12.2], "spread": [3.6, 2.9, 2.3]}}}, "fastest_reaction_by_r²SCAN+rVV10_at_400_C": {"equation": "SiMe₂(NMe₂)₂ → C₆H₁₇N₂Si* + H*, by C–H scission", "doubts": ["Some of these results are doubtful; see the notes after them."], "sort": "scission of one of its C–H bonds", "lengths_at_its_top_Å": {"C–H, parting": 1.44}, "bader_charge_of_the_gas's_atoms_at_its_end_e": -1.15, "barrier_eV": {"r²SCAN+rVV10": 0.31, "rev-vdW-DF2": 0.27, "optB88-vdW": 0.23, "spread": "0.08 eV (26%)"}, "top_eV": {"r²SCAN+rVV10": -1.53, "rev-vdW-DF2": -1.28, "optB88-vdW": -1.23, "spread": "0.30 eV (20%)"}, "reaction_energy_eV": {"r²SCAN+rVV10": -2.79, "rev-vdW-DF2": -2.43, "optB88-vdW": -2.37, "spread": "0.42 eV (15%)"}, "vibrations": "calculated and estimated", "log10_prefactor_per_second_at_400_C": 13.3, "notes_on_the_results": {"doubts": ["Its reaction energy is that of a lower form of the product, to which no way was calculated."]}}, "log10_rate_of_the_fastest_reaction_per_site_per_second": {"r²SCAN+rVV10": [5.3, 5.2, 5.2], "rev-vdW-DF2": [5.3, 5.2, 5.0], "optB88-vdW": [5.3, 5.2, 4.8], "spread": [0.0, 0.0, 0.4]}, "other_reactions": [{"equation": "SiMe₂(NMe₂)₂ → SiMe₂(NMe₂)* + NMe₂*", "doubts": ["Some of these results are doubtful; see the notes after them."], "r²SCAN+rVV10": {"reaction_energy_eV": -2.49}, "notes_on_the_results": {"doubts": ["At 400 °C its product mostly falls back.", "On its path the molecule comes near its periodic image, so the values include that contact."]}}], "notes_on_the_results": {"doubts": ["The bound molecule comes within 3.0 Å of its periodic image, so its energy includes that contact."]}}, "SiO₂": {"cell": "1.45 nm², 101 atoms before the gas, 1×1 k-points and 540 eV", "whole_molecule": {"held_by": "2 hydrogen bonds between its N and the face's H", "shortest_distances_Å": {"its N to the face's H": 1.6}, "bader_charge_of_the_bound_molecule_e": 0.17, "binding_energy_eV": {"r²SCAN+rVV10": -1.3, "rev-vdW-DF2": -1.23, "optB88-vdW": -1.45, "HSE06-D3(BJ)": -1.28, "ωB97M-V": -1.21, "spread": "0.24 eV (18%)"}, "vibrations": "calculated", "desorption": {"log10_prefactor_per_second_at_400_C": 20.0, "log10_rate_constant_per_second": {"r²SCAN+rVV10": [8.5, 11.1, 12.7], "rev-vdW-DF2": [9.1, 11.5, 13.1], "optB88-vdW": [7.0, 9.9, 11.8], "HSE06-D3(BJ)": [8.6, 11.2, 12.8], "ωB97M-V": [9.3, 11.7, 13.2], "spread": [2.3, 1.8, 1.4]}}}, "fastest_reaction_by_r²SCAN+rVV10_at_400_C": {"equation": "O–H* + SiMe₂(NMe₂)₂ → O–SiMe₂(NMe₂)* + HNMe₂", "sort": "exchange of its NMe₂ with the face's O–H", "lengths_at_its_top_Å": {"O–H, parting": 1.95, "H–N, forming": 1.02, "Si–O, forming": 2.2}, "barrier_eV": {"r²SCAN+rVV10": 0.5, "rev-vdW-DF2": 0.55, "optB88-vdW": 0.45, "HSE06-D3(BJ)": 0.6, "ωB97M-V": 0.35, "spread": "0.25 eV (50%)"}, "top_eV": {"r²SCAN+rVV10": -0.8, "rev-vdW-DF2": -0.68, "optB88-vdW": -0.99, "HSE06-D3(BJ)": -0.69, "ωB97M-V": -0.86, "spread": "0.31 eV (39%)"}, "desorption_barrier_of_the_by_product_eV": {"r²SCAN+rVV10": 0.41, "rev-vdW-DF2": 0.37, "optB88-vdW": 0.54, "HSE06-D3(BJ)": 0.41, "ωB97M-V": 0.45, "spread": "0.17 eV (41%)"}, "vibrations": "calculated", "log10_prefactor_per_second_at_400_C": 11.3}, "log10_rate_of_the_fastest_reaction_per_site_per_second": {"r²SCAN+rVV10": [2.3, 1.0, 0.1], "rev-vdW-DF2": [1.2, 0.1, -0.6], "optB88-vdW": [4.1, 2.4, 1.3], "HSE06-D3(BJ)": [1.2, 0.1, -0.6], "ωB97M-V": [2.9, 1.4, 0.5], "spread": [2.9, 2.3, 1.9]}}}, "inhibitor_layers": {"Mo(110)": {"form": "a layer of SiC₆H₁₇N₂ from SiMe₂(NMe₂)₂, held by C–Mo and N–Mo bonds (SiMe₂(NMe₂)₂ → SiC₆H₁₇N₂* + ½ H₂)", "doubts": ["Some of these results are doubtful; see the notes after them."], "molecules_in_the_cell": 3, "molecules_per_nm2": 2.0, "height_Å": 5.6, "bonds_to_the_face": {"C–Mo": {"for_each_molecule": 2.3, "mean_Å": 2.39}, "N–Mo": {"for_each_molecule": 1.7, "mean_Å": 2.5}}, "share_of_the_face_hidden_from_above": 0.94, "widest_opening_from_above_Å": 1.3, "widest_opening_with_one_missing_Å": 5.2, "energy_of_adding_the_first_eV": {"r²SCAN+rVV10": -2.08, "rev-vdW-DF2": -1.85, "optB88-vdW": -1.8, "spread": "0.28 eV (13%)"}, "loss_by_heat": {"equation": "C₆H₁₇N₂Si* → CH₂* + C₅H₁₅N₂Si*", "doubts": ["Only the scission of one of each molecule's Si–C bonds was searched. Its other bonds may part far sooner.", "Some of these results are doubtful; see the notes after them."], "top_eV": {"r²SCAN+rVV10": 0.24, "rev-vdW-DF2": 0.2, "optB88-vdW": 0.29, "spread": "0.09 eV (37%)"}, "reaction_energy_eV": {"r²SCAN+rVV10": -0.36, "rev-vdW-DF2": -0.3, "optB88-vdW": -0.18, "spread": "0.18 eV (50%)"}, "vibrations": "calculated and estimated", "log10_rate_of_crossing_its_top_per_molecule_per_second": {"r²SCAN+rVV10": [10.7, 11.2, 11.5], "rev-vdW-DF2": [11.1, 11.5, 11.7], "optB88-vdW": [10.3, 10.9, 11.2], "spread": [0.8, 0.6, 0.5]}, "notes_on_the_results": {"doubts": ["By r²SCAN+rVV10 at 400 °C its product mostly falls back, so its rate of crossing is an upper limit on its decomposing by this path.", "In C₆H₁₇N₂Si* → CH₂* + C₅H₁₅N₂Si* nothing was followed to the gas. Its products lie where the path ended, which may be far above their lowest places. So the molecule may decompose nearly as fast as it crosses that top."]}}, "notes_on_the_results": {"doubts": ["The program warned of the cell with 4 molecules (density in vacuum)."]}}, "SiO₂": {"form": "a layer of SiC₄H₁₂N from SiMe₂(NMe₂)₂, held by Si–O bonds, in place of some of the face's H (SiMe₂(NMe₂)₂ + H* → SiC₄H₁₂N* + C₂H₇N)", "molecules_in_the_cell": 3, "molecules_per_nm2": 2.1, "height_Å": 3.8, "bonds_to_the_face": {"Si–O": {"for_each_molecule": 1.0, "mean_Å": 1.68}}, "share_of_the_face_hidden_from_above": 0.74, "widest_opening_from_above_Å": 4.0, "widest_opening_with_one_missing_Å": 6.1, "face's_protons_left_in_the_cell": {"O–H": 3}, "energy_of_adding_the_first_eV": {"r²SCAN+rVV10": -1.47, "rev-vdW-DF2": -1.4, "optB88-vdW": -1.56, "HSE06-D3(BJ)": -1.49, "ωB97M-V": -1.41, "spread": "0.16 eV (11%)"}, "loss_by_heat": {"equation": "C₄H₁₂NOSi* + H* → C₄H₁₃NOSi", "doubts": ["Some of these results are doubtful; see the notes after them."], "top_eV": {"r²SCAN+rVV10": 2.06, "rev-vdW-DF2": 1.89, "optB88-vdW": 1.96, "HSE06-D3(BJ)": 2.03, "ωB97M-V": 2.03, "spread": "0.17 eV (8%)"}, "reaction_energy_with_the_by_product_in_the_gas_eV": {"r²SCAN+rVV10": 2.52, "rev-vdW-DF2": 2.26, "optB88-vdW": 2.59, "HSE06-D3(BJ)": 2.54, "ωB97M-V": 2.56, "spread": "0.33 eV (13%)"}, "vibrations": "calculated", "log10_rate_per_molecule_per_second": {"r²SCAN+rVV10": [-6.6, -2.2, 0.6], "rev-vdW-DF2": [-4.9, -0.9, 1.7], "optB88-vdW": [-5.7, -1.5, 1.2], "HSE06-D3(BJ)": [-6.3, -2.0, 0.8], "ωB97M-V": [-6.3, -1.9, 0.8], "spread": [1.7, 1.3]}, "notes_on_the_results": {"doubts": ["Another proposed path, which might be lower, came to nothing in DFT.", "A path with a saddle 0.22 eV lower was passed over, for its poorer product or its other stages.", "The layer is crowded, in that its weakest molecule gains 0.5 eV less than a lone one in r²SCAN+rVV10. Any one molecule's loss can relieve that, so a fast loss may only thin the layer."]}}, "loss_by_H₂": {"equation": "C₄H₁₂NSi* + H₂ → C₄H₁₃NSi + H*", "doubts": ["Some of these results are doubtful; see the notes after them."], "top_eV": {"r²SCAN+rVV10": 2.58, "rev-vdW-DF2": 2.46, "optB88-vdW": 2.59, "HSE06-D3(BJ)": 2.54, "ωB97M-V": 2.76, "spread": "0.30 eV (12%)"}, "reaction_energy_with_the_by_product_in_the_gas_eV": {"r²SCAN+rVV10": 1.38, "rev-vdW-DF2": 1.21, "optB88-vdW": 1.52, "HSE06-D3(BJ)": 1.34, "ωB97M-V": 1.49, "spread": "0.31 eV (22%)"}, "vibrations": "calculated", "log10_rate_per_molecule_per_second": {"r²SCAN+rVV10": [-21.8, -16.1, -12.6], "rev-vdW-DF2": [-20.7, -15.3, -11.9], "optB88-vdW": [-21.9, -16.3, -12.7], "HSE06-D3(BJ)": [-21.4, -15.9, -12.3], "ωB97M-V": [-23.6, -17.5, -13.7], "spread": [2.9, 2.2, 1.8]}, "notes_on_the_results": {"doubts": ["The layer is crowded, in that its weakest molecule gains 0.5 eV less than a lone one in r²SCAN+rVV10. Any one molecule's loss can relieve that, so a fast loss may only thin the layer."]}}}}, "precursor_on_a_full_layer": {"Mo(110)": {"note": "These take the layer as given, though r²SCAN+rVV10 doesn't show it to stay at 250 or 400 or 550 °C.", "cell": "1.54 nm², with 166 atoms in the slab and its layer, 2×2 k-points and a cutoff of 570 eV", "doubts": ["Some of these results are doubtful; see the notes after them."], "not_searched": ["No further reaction was searched, since in the learned potential the precursor reacts freely with the face itself."], "whole_molecule": {"held_by": "bonding of its Mo to the face's Mo, bonding of its O to the face's Mo and bonding of its F to the face's Mo", "shortest_distances_Å": {"its Mo to the face's Mo": 2.63}, "height_of_its_Mo_above_the_undisturbed_layer's_highest_heavy_atom_Å": -3.2, "bader_charge_of_the_bound_molecule_e": -2.42, "binding_energy_eV": {"r²SCAN+rVV10": -4.01, "rev-vdW-DF2": -3.33, "optB88-vdW": -3.56, "spread": "0.68 eV (17%)"}, "vibrations": "estimated", "desorption": {"log10_prefactor_per_second_at_400_C": 17.2, "log10_rate_constant_per_second": {"r²SCAN+rVV10": [-20.4, -12.0, -6.7], "rev-vdW-DF2": [-13.9, -6.9, -2.5], "optB88-vdW": [-16.1, -8.6, -3.9], "spread": [6.5, 5.1]}}}, "fastest_reaction_by_r²SCAN+rVV10_at_400_C": {"equation": "MoOF₄ → MoOF₃* + F*", "doubts": ["Some of these results are doubtful; see the notes after them."], "sort": "scission of its Mo–F bond", "lengths_at_its_top_Å": {"Mo–F, parting": 2.61}, "barrier_eV": {"r²SCAN+rVV10": 0.32, "rev-vdW-DF2": 0.26, "optB88-vdW": 0.24, "spread": "0.08 eV (25%)"}, "top_eV": {"r²SCAN+rVV10": -3.69, "rev-vdW-DF2": -3.07, "optB88-vdW": -3.32, "spread": "0.62 eV (17%)"}, "reaction_energy_eV": {"r²SCAN+rVV10": -4.15, "rev-vdW-DF2": -3.52, "optB88-vdW": -3.75, "spread": "0.63 eV (15%)"}, "vibrations": "from the clean face and estimated", "log10_prefactor_per_second_at_400_C": 13.2, "notes_on_the_results": {"doubts": ["By r²SCAN+rVV10 at 400 °C its product mostly falls back, so its rate rests on the assumed further step, and would be higher if that is quicker.", "The search moved inhibitors by up to 2.6 Å across the face, and the energies include that. No barrier to those moves was calculated, so the layer may block more than this shows."]}}, "log10_rate_of_the_fastest_reaction_per_site_per_second": {"r²SCAN+rVV10": [1.3, 1.0, 0.8], "rev-vdW-DF2": [1.7, 1.4], "optB88-vdW": [1.8, 1.4, 1.2]}, "notes_on_the_results": {"doubts": ["The search moved inhibitors by up to 2.4 Å across the face, and the energies include that. No barrier to those moves was calculated, so the layer may block more than this shows."]}}, "SiO₂": {"note": "These take the layer as given, though r²SCAN+rVV10 doesn't show it to stay at 550 °C.", "cell": "1.45 nm², with 152 atoms in the slab and its layer, 1×1 k-points and a cutoff of 570 eV", "doubts": ["Some of these results are doubtful; see the notes after them."], "not_searched": ["The clean face's reaction O–H* + MoOF₄ → O–MoF₄(OH)* wasn't searched here."], "whole_molecule": {"held_by": "bonding of its Mo to an inhibitor's N", "shortest_distances_Å": {"its Mo to an inhibitor's N": 2.51}, "height_of_its_Mo_above_the_undisturbed_layer's_highest_heavy_atom_Å": 2.2, "bader_charge_of_the_bound_molecule_e": -0.14, "binding_energy_eV": {"r²SCAN+rVV10": -1.11, "rev-vdW-DF2": -0.91, "optB88-vdW": -1.06, "HSE06-D3(BJ)": -0.97, "spread": "0.20 eV (18%)"}, "vibrations": "estimated", "desorption": {"log10_prefactor_per_second_at_400_C": 18.1, "log10_rate_constant_per_second": {"r²SCAN+rVV10": [7.6, 9.9, 11.4], "rev-vdW-DF2": [9.4, 11.4, 12.6], "optB88-vdW": [8.0, 10.3, 11.7], "HSE06-D3(BJ)": [8.9, 10.9, 12.2], "spread": [1.8, 1.5, 1.2]}}}, "fastest_reaction_by_r²SCAN+rVV10_at_400_C": {"equation": "O–H* + MoOF₄ → O–MoOF₃* + HF", "sort": "exchange of its F with the face's O–H", "lengths_at_its_top_Å": {"O–H, parting": 1.05, "H–F, forming": 1.42, "Mo–O, forming": 2.03}, "barrier_eV": {"r²SCAN+rVV10": 1.13, "rev-vdW-DF2": 1.25, "optB88-vdW": 1.17, "HSE06-D3(BJ)": 1.23, "spread": "0.12 eV (11%)"}, "top_eV": {"r²SCAN+rVV10": 0.02, "rev-vdW-DF2": 0.34, "optB88-vdW": 0.11, "HSE06-D3(BJ)": 0.25, "spread": "0.32 eV"}, "reaction_energy_with_the_by_product_in_the_gas_eV": {"r²SCAN+rVV10": 0.04, "rev-vdW-DF2": 0.28, "optB88-vdW": 0.1, "HSE06-D3(BJ)": 0.17, "spread": "0.24 eV"}, "desorption_barrier_of_the_by_product_eV": {"r²SCAN+rVV10": 0.21, "rev-vdW-DF2": 0.11, "optB88-vdW": 0.16, "HSE06-D3(BJ)": 0.14, "spread": "0.10 eV (48%)"}, "vibrations": "calculated and from the clean face and estimated", "log10_prefactor_per_second_at_400_C": 13.2}, "log10_rate_of_the_fastest_reaction_per_site_per_second": {"r²SCAN+rVV10": [-1.5, -1.4, -1.3], "rev-vdW-DF2": [-4.6, -3.8, -3.3], "optB88-vdW": [-2.4, -2.1, -1.8], "HSE06-D3(BJ)": [-3.1, -2.7]}, "other_reactions": [{"equation": "O–[C₄H₁₂NSi]* + MoOF₄ → O–MoOF₃* + [C₄H₁₂NSi]F, where the inhibitor's group is in square brackets", "r²SCAN+rVV10": {"top_eV": 0.9, "reaction_energy_with_the_by_product_in_the_gas_eV": 0.01}}], "notes_on_the_results": {"doubts": ["D3's coefficients for Mo switch near these structures, by a step of about 0.10 eV for each such atom, so HSE06-D3(BJ)'s values are less sure."]}}}, "precursor_on_a_layer_with_one_molecule_missing": {"Mo(110)": {"note": "These take the layer as given, though r²SCAN+rVV10 doesn't show it to stay at 250 or 400 or 550 °C.", "cell": "1.54 nm², with 140 atoms in the slab and its layer, 2×2 k-points and a cutoff of 570 eV", "not_searched": ["No further reaction was searched, since in the learned potential the precursor reacts freely with the face itself."], "whole_molecule": {"held_by": "bonding of its Mo to the face's Mo, bonding of its O to the face's Mo and bonding of its F to the face's Mo", "shortest_distances_Å": {"its Mo to the face's Mo": 2.6}, "height_of_its_Mo_above_the_undisturbed_layer's_highest_heavy_atom_Å": -2.7, "bader_charge_of_the_bound_molecule_e": -2.41, "binding_energy_eV": {"r²SCAN+rVV10": -4.54, "rev-vdW-DF2": -3.88, "optB88-vdW": -4.06, "spread": "0.66 eV (15%)"}, "vibrations": "estimated", "desorption": {"log10_prefactor_per_second_at_400_C": 17.2, "log10_rate_constant_per_second": {"r²SCAN+rVV10": [-25.5, -16.0, -9.9], "rev-vdW-DF2": [-19.2, -11.0, -5.9], "optB88-vdW": [-20.8, -12.3, -7.0], "spread": [6.3, 5.0, 4.0]}}}, "fastest_reaction_by_r²SCAN+rVV10_at_400_C": {"equation": "MoOF₄ → MoOF₃* + F*", "doubts": ["Some of these results are doubtful; see the notes after them."], "sort": "scission of its Mo–F bond", "lengths_at_its_top_Å": {"Mo–F, parting": 2.28}, "barrier_eV": {"r²SCAN+rVV10": 0.16, "rev-vdW-DF2": 0.07, "optB88-vdW": 0.08, "spread": "0.09 eV (56%)"}, "top_eV": {"r²SCAN+rVV10": -4.38, "rev-vdW-DF2": -3.81, "optB88-vdW": -3.98, "spread": "0.57 eV (13%)"}, "reaction_energy_eV": {"r²SCAN+rVV10": -4.71, "rev-vdW-DF2": -4.15, "optB88-vdW": -4.35, "spread": "0.56 eV (12%)"}, "vibrations": "from the clean face and estimated", "log10_prefactor_per_second_at_400_C": 13.2, "notes_on_the_results": {"doubts": ["By r²SCAN+rVV10 at 400 °C its product mostly falls back, so its rate rests on the assumed further step, and would be higher if that is quicker, as when its parts move apart on the metal or one of them desorbs."]}}, "log10_rate_of_the_fastest_reaction_per_site_per_second": {"r²SCAN+rVV10": [1.6, 1.3, 1.0], "rev-vdW-DF2": [2.6, 2.0, 1.6], "optB88-vdW": [2.8, 2.2, 1.8], "spread": [1.2, 0.9, 0.8]}, "other_reactions": [{"equation": "MoOF₄ → its products* (Mo–F parted)", "doubts": ["Some of these results are doubtful; see the notes after them."], "r²SCAN+rVV10": {"reaction_energy_eV": -4.3}, "notes_on_the_results": {"doubts": ["No barrier was found.", "At 400 °C its product mostly falls back.", "That nothing hinders its way from the gas is the learned potential's finding alone."]}}]}, "SiO₂": {"note": "These take the layer as given, though r²SCAN+rVV10 doesn't show it to stay at 550 °C.", "cell": "1.45 nm², with 135 atoms in the slab and its layer, 1×1 k-points and a cutoff of 570 eV", "doubts": ["Some of these results are doubtful; see the notes after them."], "not_searched": ["The clean face's reaction O–H* + MoOF₄ → O–MoF₄(OH)* wasn't searched here."], "whole_molecule": "No adsorbed state in which it stays whole is given.", "fastest_reaction_by_r²SCAN+rVV10_at_400_C": {"equation": "O–H* + MoOF₄ → O–MoOF₃* + HF", "sort": "exchange of its F with the face's O–H", "lengths_at_its_top_Å": {"O–H, parting": 1.04, "H–F, forming": 1.47, "Mo–O, forming": 2.03}, "top_eV": {"r²SCAN+rVV10": -0.1, "rev-vdW-DF2": 0.15, "optB88-vdW": -0.04, "HSE06-D3(BJ)": 0.05, "spread": "0.25 eV (250%)"}, "reaction_energy_with_the_by_product_in_the_gas_eV": {"r²SCAN+rVV10": 0.22, "rev-vdW-DF2": 0.34, "optB88-vdW": 0.14, "HSE06-D3(BJ)": 0.15, "spread": "0.20 eV (91%)"}, "desorption_barrier_of_the_by_product_eV": {"r²SCAN+rVV10": 0.6, "rev-vdW-DF2": 0.44, "optB88-vdW": 0.43, "HSE06-D3(BJ)": 0.43, "spread": "0.17 eV (28%)"}, "vibrations": "calculated and from the clean face", "notes_on_the_results": {"doubts": ["The search met a form of the layer that lies 0.30 eV below the one that it was given, and its energies count from that."]}}, "log10_rate_of_the_fastest_reaction_per_site_per_second": {"r²SCAN+rVV10": [-0.4, -0.2, -0.1], "rev-vdW-DF2": [-2.2, -1.8, -1.6], "optB88-vdW": [-0.3, -0.4, -0.4], "HSE06-D3(BJ)": [-1.2, -1.0, -0.9], "spread": [1.9, 1.6, 1.5]}, "other_reactions": [{"equation": "MoOF₄ → MoOF₃* + F*", "r²SCAN+rVV10": {"reaction_energy_eV": -0.87}, "notes_on_the_results": {"doubts": ["The search met a form of the layer that lies 0.30 eV below the one that it was given, and its energies count from that."]}}, {"equation": "O–[C₄H₁₂NSi]* + MoOF₄ → O–MoOF₃* + [C₄H₁₂NSi]F, where the inhibitor's group is in square brackets", "doubts": ["Some of these results are doubtful; see the notes after them."], "r²SCAN+rVV10": {"top_eV": 0.43, "reaction_energy_with_the_by_product_in_the_gas_eV": -0.03}, "notes_on_the_results": {"doubts": ["Its saddle wasn't followed down to the reactants and the products.", "The search met a form of the layer that lies 0.30 eV below the one that it was given, and its energies count from that."]}}], "notes_on_the_results": {"doubts": ["No sound bound state of the whole precursor was found.", "D3's coefficients for Mo switch near these structures, by a step of about 0.09 eV for each such atom, so HSE06-D3(BJ)'s values are less sure."]}}}, "comparison": {"about": "These are calculated steps on ideal slabs, and no forecast of whether or where a film grows, even where the methods agree. A rule that we built on such steps called 22 of 50 published cases of selective deposition rightly (44%), where always saying “no selectivity” gets 25. What follows comes from the same states as the rates above. The precursor's uptake is how often an empty site gains it for at least a second. Where the bound molecule stays that long, every collision is assumed to count, less any that a calculated saddle before that state turns back. Otherwise it's the collisions times the chance of its likeliest reaction that leaves its central atom there. It has a range where a product can fall back or carry that atom off, or where the whole molecule, if it ignored its neighbours, would fill most sites but leaves within a second, as the further step that uses that state up takes a second or no time. Where r²SCAN+rVV10 has a by-product leave within that second, its calculated exit is the further step, and gives no range. By our own criterion the inhibitor stays where a lone molecule takes the layer's form within 100 s at 100 Pa, and then can't return to the gas within a second. A form that loses an H to a metal, or an acidic one to a bare metallic nitride's N or a metal's adsorbed O (whose hop to the metal is assumed), stays instead unless it's over 0.2 eV uphill in free energy, with that H adsorbed or gone as H₂ at 0.1 Pa, and always where we lack the H's energy. The layer is then taken to be complete, unless heat removes one of its molecules, or takes one over the top of a scission on a metal (other than a β hydrogen's), within a second, which may only thin it, and the precursor then has no rate. Nor has it where a form that wouldn't last crosses such a top, or loses one of two fragments other than H, sooner than it returns to the gas. Otherwise, where no form stays the surface is taken to be clean, though a few molecules may still break there, and where only another form does, whose layer wasn't calculated, the precursor has no rate. A layer is full by our own cut-off on what a further molecule gains, and a missing molecule's site is as it was before the inhibitor came. Further bonds, cross-links and reactions of a molecule's leftover ligands are left out, and only a few sorts of loss were searched. A form that has given off a by-product is assumed not to return, though on a hydroxylated oxide it might, by taking a neighbouring OH's proton.", "the_inhibitor's_fate": {"Mo(110)": {"note": "These leave out a possible way of decomposing, which wasn't searched.", "r²SCAN+rVV10": ["thins or decomposes", "thins or decomposes", "thins or decomposes"], "rev-vdW-DF2": ["thins or decomposes", "thins or decomposes", "thins or decomposes"], "optB88-vdW": ["thins or decomposes", "thins or decomposes", "thins or decomposes"]}, "SiO₂": {"r²SCAN+rVV10": ["stays", "stays", "thins or decomposes"], "rev-vdW-DF2": ["stays", "stays", "thins or decomposes"], "optB88-vdW": ["stays", "stays", "thins or decomposes"], "HSE06-D3(BJ)": ["stays", "stays", "thins or decomposes"], "ωB97M-V": ["stays", "stays", "thins or decomposes"]}}, "log10_of_the_precursor's_uptake_on_Mo(110)_over_that_on_SiO₂": {"without the inhibitor": {"r²SCAN+rVV10": [0.0], "rev-vdW-DF2": [0.7, 1.5, 2.1], "optB88-vdW": [0.1, 0.8, 1.5]}}, "at_400_C": {"the inhibitor": "By r²SCAN+rVV10, on Mo(110) the inhibitor thins or decomposes, and on SiO₂ it stays. On Mo(110) heat breaks up a better-held molecule of the layer in very roughly 10^-11 s (C₆H₁₇N₂Si* → CH₂* + C₅H₁₅N₂Si*, -0.4 eV), though its fragments may rejoin. What that leaves can differ from the calculated gap. On SiO₂ heat removes a better-held molecule of the layer in very roughly 10^2 s (C₄H₁₂NOSi* + H* → C₄H₁₃NOSi, +2.5 eV), which may only thin it, as it's crowded. What that leaves can differ from the calculated gap. On SiO₂ one more molecule would still lower the free energy, by up to 0.5 eV, so a real layer may be denser, and may block better. On SiO₂ each of its molecules keeps a reactive group on its Si, whose further reactions are left out.", "without the inhibitor": "By r²SCAN+rVV10, on Mo(110) the precursor is taken up by reacting (MoOF₄ → MoOF₃* + F*), at about 10^4 s⁻¹. On Mo(110) DFT didn't search for a barrier on the way to that path's start, so the rate may be too high. On SiO₂ the precursor is taken up by reacting (O–H* + MoOF₄ → O–MoOF₃* + HF), at about 10^4 s⁻¹. Its calculated uptake is within tenfold on the two by r²SCAN+rVV10 and optB88-vdW, but at least tenfold faster on Mo(110) by rev-vdW-DF2. It's over 1 s⁻¹ on both by all 3 methods."}}, "run_times": {"about": "Measured hours of all the calculations that this pair draws on, most of which other records share. A card is a GPU.", "programs": ["dft", "dft", "PET-MAD-S 1.6.0", "dft-python", "simple-dftd3 1.7"], "r²SCAN+rVV10": {"core_hours": 1337.67, "card_hours": 1.32}, "rev-vdW-DF2": {"core_hours": 138.91}, "optB88-vdW": {"core_hours": 147.24}, "HSE06-D3(BJ)": {"core_hours": 48.76, "card_hours": 0.11}, "ωB97M-V": {"core_hours": 26.4, "card_hours": 0.2}, "searches, and other runs": {"core_hours": 639.67, "card_hours": 0.27}}}